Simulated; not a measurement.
{"formula": "Sc2Bi", "space_group": "P4/nmm", "property": "optical response and colour of a metal", "method": {"name": "r²SCAN", "program": "dft", "known_error": "In our tests on 21 metals, its reflectance near 633 nm missed the measured one by 4 percentage points in the median, but by 19 to 28 in copper, TiN and AuAl₂, and in an earlier test by 38 in VN."}, "notes": ["The spectrum is that of independent particles, without local fields or spin–orbit coupling. The free electrons' damping isn't calculated, but taken as 0.1 eV. The transitions between bands are smeared by 0.1 eV, and their lifetimes, which would smooth peaks and dips, are left out.", "A reflectance is a flat surface's at normal incidence, and the colour is that of its mirror reflection in daylight. They and ε are means over polarisations. The film is free-standing and has that mean ε, and the sunlight is AM1.5G. The sphere is far smaller than the wavelength, and a value for a range is a mean over photon energy. The dip is the lowest clear local minimum from 390 to 750 nm, and its place is only rough.", "These are the figures of the magnetic order that is given, and can change much with that order. The plasma energy and colour can be far off if the moments are false.", "The lowest plasmon is taken as the first energy at which ε₁ rises through zero with an ε₂ under 2, or under 5 if that zero is sharp. The strongest peak of energy loss can lie far higher. Over 8 eV ε₁ often grazes zero, so the plasmon can be many eV wide, and another zero could have counted. Its energy hasn't been tested against measurement.", "The remaining notes are on the crystal's structure and ground state.", "r²SCAN can give a metal moments that are too large, or that the real one lacks, and can choose the wrong order."], "caution": "The crystal's structure or ground state is in some doubt; see the notes after the results.", "values": {"unscreened_plasma_energy_of_free_electrons_eV": 2.82, "least_unscreened_plasma_energy_over_polarisations_eV": 1.63, "polarisation_of_plasmon_and_onset": "across c", "lowest_plasmon_eV": 14.19, "interband_onset_eV": null, "reflectance_percent": {"450 nm": 39, "550 nm": 36, "633 nm": 41, "650 nm": 44}, "permittivity_at_633_nm": {"ε1": 3.2, "ε2": 11}, "dip_in_reflectance": {"wavelength_nm": 570, "reflectance_percent": 36}, "interband_ε2": {"0.5 eV": 31, "0.75 eV": 19, "1 eV": 17, "1.25 eV": 15, "1.5 eV": 18, "2 eV": 11, "3 eV": 13, "5 eV": 9.3}, "colour_CIELAB": {"L*": 67, "a*": 3, "b*": -2, "C*": 4}, "sunlight_absorbed_by_an_opaque_piece_percent": 55, "daylight_through_a_10_nm_film_percent": 39, "width_of_hyperbolic_range_eV": 0.0, "absorption_of_a_small_sphere_in_water_um2_per_um3": {"400 to 700 nm": 13, "700 to 1350 nm": 6.5}, "mean_interband_ε2_from_800_to_2500_nm": 19}, "structure": {"origin_choice": 2, "cell": {"a": 4.296, "c": 7.986}, "sites": [["Sc", "2a", 0.75, 0.25, 0], ["Sc", "2c", 0.25, 0.25, 0.3389], ["Bi", "2c", 0.25, 0.25, 0.7158]], "relaxed_in": "r²SCAN", "starting_structure": "a calculated one from the Open Quantum Materials Database"}, "ground_state": {"method": "r²SCAN", "program": "dft", "energy_above_hull_meV_per_atom": 0, "magnetic_order": "ferromagnetic", "kind_of_order_is_decided_in_this_method": false}, "notes_on_the_results": {"notes": ["The free electrons' plasma energy is 2.82 eV (3.3 across c and 1.6 along c). The plasmon is given for light polarised across c, where the crystal conducts best. That polarisation's ε₁ first rises through zero at 0.99 eV, but with an ε₂ of 13 that is too damped to count as a plasmon. The lowest zero that is sharp, or has little loss, is the plasmon at 14.19 eV.", "Up to 8 eV, the mean ε₂ of the transitions between bands has local peaks of 31 at 0.5 eV and 16 at 3.2 eV. For light polarised across c, the ε₂ of the transitions between bands is already over 1 at 0.3 eV, the lowest energy that is looked at, so no onset is given. A clear window, in which it stays under 1 just above the plasmon, is looked for only where the plasmon lies under 5 eV.", "At 633 nm, depending on the polarisation, it reflects 41% across c and 39% along c, a contrast of 2 points.", "Between 0.5 and 5 eV, a small sphere of it in water absorbs with its most prominent peak at 1.96 eV, where its cross-section for each volume is 15 μm² per μm³ and ε is 0.12 + 8.6i for the polarisation that absorbs most. By 5 eV that cross-section has risen further, to 49. The sphere's plasmon needs ε₁ near −3.5 and a small ε₂.", "From 4.65 eV to 6.08 eV, ε₁ is negative for one polarisation and positive for another, and that is the widest of several such stretches. But to count as hyperbolic it has to be larger in size than ε₂ in both, and no such range is 0.05 eV wide. Within that stretch it comes nearest at 4.82 eV, where ε is −1.4 + 9.3i across c and 1.3 + 7.9i along c.", "The remaining notes are on the crystal's structure and ground state.", "The magnetic order is undecided, since the lowest states are too close to rank with confidence."]}, "run_times": {"this_property": ["r²SCAN single point with independent-particle optics (6 atoms, 576 k-points, 62 empty bands, spin-polarised): 9.8 min on 4 vCPUs (AMD EPYC)."]}}